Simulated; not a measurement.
{"formula": "C12H12Eu2O16", "space_group": "P-1", "property": "one free layer's structure and bands, and the energy to peel it off the crystal", "method": {"name": "r²SCAN+rVV10, with HSE06 for the gap that is marked so", "program": "dft", "known_error": "Layers with moments or a Hubbard U are all but untested against measurement, and in our tests of r²SCAN+rVV10 on others its exfoliation energies lay within the wide scatter of measurements for three crystals and 35% under the one measurement for a fourth, the gaps of 11 monolayers were on average a fifth narrower than tunnelling spectra give on a substrate (which itself narrows them), and the ionisation energies of three dichalcogenides were within 0.15 eV of the usual values on a substrate, so that with the narrow gaps their affinities came out 0.4 to 0.6 eV too large, while wide-gap BN's ionisation energy was 1.5 eV too small. Those tests were all without HSE06."}, "notes": ["The layers touch through hydrogen atoms and may be held by hydrogen bonds, which hold none of the crystals in our tests.", "Here k is in the reciprocal vectors of the layer's cell.", "The f electrons may fill other orbitals in each run in HSE06, which isn't checked, so those gaps are less sure.", "The layer's values leave out spin–orbit coupling.", "The free layer keeps the order of spins that it has within the crystal, and no other was tried.", "The shortest contact between the crystal's layers is H–O.", "The layer was relaxed with about 14 Å of vacuum between its images, keeping its symmetry, and wasn't tested for distortions or unstable vibrations. Its cell is converged to about 0.3% by its stress, with any steps made between relaxations in fixed cells.", "The space group and the ground state are the bulk crystal's, as are the sizes of the errors in the later notes, though their warnings about the method hold for the layer too.", "The remaining notes are on the crystal's structure and ground state.", "r²SCAN puts Eu's filled 4f levels too high, which narrows the gap of a compound of divalent Eu or closes it, and its volume can be 5% too small. It also binds trivalent Eu too weakly, by about 0.6 eV for each Eu atom beyond its usual error, in our test against measurement.", "Beside the open 4f shell of trivalent Ce, Eu or Yb, the gap in r²SCAN+rVV10 usually opens at the 4f levels, and was 4 to 8 times too narrow in our tests on five oxides.", "r²SCAN+rVV10 can choose the wrong magnetic order, or give one to a crystal that really has none."], "caution": "Some of these results are doubtful; see the notes after them.", "values": {"exfoliation_energy_meV_per_Å2": 30.0, "exfoliation_energy_meV_per_atom": 39, "exfoliation_energy_without_relaxing_the_layer_meV_per_Å2": 39.3, "layer_band_gap_eV": 0.54, "layer_gap_is_direct": null, "layer_least_direct_gap_within_one_spin_eV": 0.57, "layer_least_direct_gap_at": "k = (0, 0.5)", "layer_band_gap_hse06_eV": 2.81, "layer_ionisation_energy_eV": 6.49, "layer_electron_affinity_eV": 5.94, "layer_magnetic_order": "ferromagnetic", "layer_net_moment_μB_per_formula_unit": 6.0, "layer_thickness_between_outermost_nuclei_Å": 10.93, "layer_strain_when_freed_percent": {"least": -2.3, "greatest": 0.1}, "layer_spacing_in_the_crystal_Å": 7.81, "shortest_contact_between_layers_Å": 1.7}, "structure": {"free_layer": {"layer_group_in_its_standard_setting": "p-1", "cell": {"a": 5.819, "b": 9.445, "gamma": 102.3}, "columns": ["element", "x", "y", "height_Å", "moment_within_its_sphere_μB"], "atoms": [["Eu", 0.5588, 0.4378, -1.927, 5.99], ["Eu", 0.4412, 0.5622, 1.927, 5.99], ["H", 0.8644, 0.4765, -5.464, 0.0], ["H", 0.3388, 0.6368, -3.371, 0.0], ["H", 0.0797, 0.3181, -3.315, 0.0], ["H", 0.1902, 0.1867, -2.823, 0.0], ["H", 0.1711, 0.6317, -2.136, 0.0], ["H", 0.6428, 0.9283, -1.396, 0.0], ["H", 0.3572, 0.0717, 1.396, 0.0], ["H", 0.8289, 0.3683, 2.136, 0.0], ["H", 0.8098, 0.8133, 2.823, 0.0], ["H", 0.9203, 0.6818, 3.315, 0.0], ["H", 0.6613, 0.3632, 3.371, 0.0], ["H", 0.1356, 0.5235, 5.464, 0.0], ["C", 0.7763, 0.4644, -4.481, 0.0], ["C", 0.752, 0.2146, -0.93, 0.0], ["C", 0.7997, 0.9584, -0.786, 0.0], ["C", 0.825, 0.7014, -0.766, 0.0], ["C", 0.8784, 0.1032, -0.438, 0.0], ["C", 0.9204, 0.8549, -0.353, 0.0], ["C", 0.0796, 0.1451, 0.353, 0.0], ["C", 0.1216, 0.8968, 0.438, 0.0], ["C", 0.175, 0.2986, 0.766, 0.0], ["C", 0.2003, 0.0416, 0.786, 0.0], ["C", 0.248, 0.7854, 0.93, 0.0], ["C", 0.2237, 0.5356, 4.481, 0.0], ["O", 0.6135, 0.5289, -4.26, -0.02], ["O", 0.8441, 0.3851, -3.608, -0.01], ["O", 0.2249, 0.2888, -3.015, 0.0], ["O", 0.3259, 0.6172, -2.425, -0.01], ["O", 0.8887, 0.6548, -1.855, -0.02], ["O", 0.5697, 0.1786, -1.635, -0.01], ["O", 0.8387, 0.3458, -0.628, -0.02], ["O", 0.6575, 0.6251, -0.105, -0.01], ["O", 0.3425, 0.3749, 0.105, -0.01], ["O", 0.1613, 0.6542, 0.628, -0.02], ["O", 0.4303, 0.8214, 1.635, -0.01], ["O", 0.1113, 0.3452, 1.855, -0.02], ["O", 0.6741, 0.3828, 2.425, -0.01], ["O", 0.7751, 0.7112, 3.015, 0.0], ["O", 0.1559, 0.6149, 3.608, -0.01], ["O", 0.3865, 0.4711, 4.26, -0.02]], "relaxed_in": "r²SCAN+rVV10"}, "bulk_crystal": {"cell": {"a": 5.94, "b": 8.694, "c": 9.442, "alpha": 64, "beta": 78.25, "gamma": 86.85}, "sites": [["Eu", "2i", 0.0534, 0.251, 0.1603], ["H", "2i", 0.1404, 0.3224, 0.643], ["H", "2i", 0.164, 0.8597, 0.0468], ["H", "2i", 0.2844, 0.9408, 0.5265], ["H", "2i", 0.3462, 0.7391, 0.0108], ["H", "2i", 0.3163, 0.7872, 0.3153], ["H", "2i", 0.4112, 0.9357, 0.662], ["C", "2i", 0.2589, 0.3697, 0.3364], ["C", "2i", 0.2483, 0.9164, 0.27], ["C", "2i", 0.297, 0.4015, 0.5811], ["C", "2i", 0.3142, 0.4132, 0.8345], ["C", "2i", 0.384, 0.4364, 0.4211], ["C", "2i", 0.4118, 0.4646, 0.6603], ["O", "2i", 0.0738, 0.2822, 0.4081], ["O", "2i", 0.119, 0.959, 0.1701], ["O", "2i", 0.1575, 0.4977, 0.8769], ["O", "2i", 0.1996, 0.7893, 0.9876], ["O", "2i", 0.2739, 0.8979, 0.6425], ["O", "2i", 0.3027, 0.0202, 0.32], ["O", "2i", 0.3469, 0.4052, 0.1904], ["O", "2i", 0.3707, 0.2726, 0.9366]], "relaxed_in": "r²SCAN+rVV10", "starting_structure": "a measured one from the Crystallography Open Database"}}, "ground_state": {"method": "r²SCAN+rVV10", "program": "dft", "energy_above_hull_meV_per_atom": 105, "magnetic_order": "ferromagnetic", "kind_of_order_is_decided_in_this_method": false}, "notes_on_the_results": {"notes": ["The layer changes its shape when it's freed, with atoms moving by up to 0.8 Å.", "In the search for a better stacking of the layers, at least one stacking formed or broke a bond as its atoms relaxed, and is counted as it was before that.", "The layer's gap comes out indirect, with its valence top at k = (0, 0.5) and its conduction bottom at k = (0.5, −0.5), but by under 0.1 eV, too little for the method to settle.", "In HSE06, by the DFT code, at the same positions and without spin–orbit coupling, the layer's gap is 2.81 eV. The crystal's gap in HSE06 is 2.82 eV.", "The formula unit of the layer's net moment is EuH₆C₆O₈.", "The remaining notes are on the crystal's structure and ground state.", "Its Eu has a moment of about 6 μB, which marks it as trivalent, or nearly so. The real trivalent ion has no moment in its ground state, since its orbital moment, which is left out here, cancels its spin. r²SCAN+rVV10 also puts its one empty majority-spin 4f level at or just above the Fermi level, which closes any real gap or makes it far too narrow.", "The magnetic order is undecided, since the lowest states are too close to rank with confidence."]}, "run_times": {"this_property": ["r²SCAN+rVV10 single point, 15 runs (42 atoms, spin-polarised): from 35 s to 84 s (both of those: 120 k-points) on 16 vCPUs (AMD EPYC), summing to 13 min.", "r²SCAN+rVV10 relaxation in a fixed cell, 9 runs (42 atoms, spin-polarised): from 75 s (24 k-points, cell with vacuum, 7 steps) to 3.3 min (120 k-points, 22 steps) on 16 vCPUs (AMD EPYC), summing to 18 min.", "r²SCAN+rVV10 single point with band energies, 2 runs (42 atoms, 24 k-points, spin-polarised, cell with vacuum): 77 s (bands at 43 k-points) and 2.2 min (bands at 78 k-points) on 16 vCPUs (AMD EPYC).", "HSE06 single point with band energies, 2 runs (42 atoms, bands at 3 k-points, spin-polarised): 81 s (24 k-points) and 1.8 min (6 k-points, cell with vacuum) on 32 vCPUs (AMD EPYC).", "Together these used 11 vCPU-hours."]}}